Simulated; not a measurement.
{"formula": "K2UZrO6", "space_group": "Fm-3m", "property": "spin–orbit splittings at the band edges", "method": {"name": "r²SCAN with spin–orbit coupling", "program": "dft", "known_error": "In our tests on 11 semiconductors with no atom heavier than tellurium, r²SCAN's split-off energies were typically 5% under the measured ones (in Carrier and Wei, arXiv:cond-mat/0403409), while its gaps are usually too narrow, and its spin splittings have had only one test against measurement (Sakano et al., arXiv:1205.3005)."}, "notes": ["The bands, and so the gap, were made self-consistent with spin–orbit coupling, with no atom moved.", "The crystal has an inversion, which with time reversal keeps every level twofold, so no band's spins are split.", "The remaining notes are on the crystal's structure and ground state.", "Where empty 5f levels set the gap, that in r²SCAN can be far narrower than a hybrid functional's, and we haven't tested it against measurement.", "With spin–orbit coupling a gap in r²SCAN is usually too narrow, so it needn't be nearer the real one than the gap without."], "structure": {"cell": {"a": 8.379}, "sites": [["K", "8c", 0.25, 0.25, 0.25], ["U", "4a", 0, 0, 0], ["Zr", "4b", 0.5, 0.5, 0.5], ["O", "24e", 0.249, 0, 0]], "relaxed_in": "r²SCAN", "starting_structure": "a calculated one from the Alexandria database"}, "values": {"r²SCAN_gap_without_the_coupling_eV": 2.33, "r²SCAN_gap_with_the_coupling_eV": 2.03, "valence_top_at": "W", "conduction_bottom_at": "L", "valence_split_off_energy_eV": 0.018, "valence_spin_splitting_meV": 0, "valence_spin_splitting_coefficient_α_eV_Å": 0, "conduction_spin_splitting_meV": 0, "conduction_spin_splitting_coefficient_α_eV_Å": 0}, "ground_state": {"method": "r²SCAN", "program": "dft", "energy_above_hull_meV_per_atom": 0, "magnetic_order": "none"}, "notes_on_the_results": {"notes": ["Without the coupling, the valence edge at Γ is a threefold level. With it, the edge there is fourfold, counting spins, and a twofold level lies 18 meV lower, which is the split-off energy.", "Without the coupling, the conduction edge isn't a threefold level that lies clear of the other bands, so it gets no split-off energy."]}, "run_times": {"this_property": ["r²SCAN+SOC single point with band energies (10 atoms, 4×4×4 k-mesh, with a search for the band edges over many further k-points): 8 s on 16 vCPUs (Intel Xeon)."]}}